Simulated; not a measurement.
{"formula": "Pu2SeF4", "space_group": "R-3m", "property": "magnetic ground state among collinear orders", "method": {"name": "r²SCAN+U (U = 1 eV on Pu)", "program": "dft", "known_error": "Our tests don't give its error for the magnetic order of a compound of Np or Pu, and it can choose the wrong order, or give one to a crystal that really has none."}, "notes": ["The moments are spins alone, and a site's is that within a sphere whose radius is about 0.4 of its atom's shortest bond.", "The values with spin–orbit coupling rest on a further run, with no atom moved and the spins started along c. All the others leave it out. A small change in an actinide's spin doesn't show that the coupling matters little.", "The moments on plutonium are the spins alone, without the orbital moment, which opposes the spin and is usually as large or larger. The real moments on plutonium, and their order, may be quite different, or they may vanish. With five 5f electrons plutonium's real moment is about 1 μB at most, and with six it is zero, so a larger spin here doesn't mean a larger real moment.", "With spin–orbit coupling a gap in r²SCAN+U is usually too narrow, so it needn't be nearer the real one than the gap without."], "caution": "Some of these results are doubtful; see the notes after them.", "structure": {"cell": {"a": 4.124, "c": 22.785}, "sites": [["Pu", "6c", 0, 0, 0.2432], ["Se", "3a", 0, 0, 0], ["F", "6c", 0, 0, 0.1392], ["F", "6c", 0, 0, 0.4324]], "relaxed_in": "r²SCAN+U (U = 1 eV on Pu)", "starting_structure": "a calculated one from the Alexandria database"}, "values": {"magnetic_order": "antiferromagnetic", "kind_of_order_is_decided_in_this_method": true, "net_moment_μB_per_formula_unit": 0.0, "site_moments_μB": {"Pu": [4.47, -4.47]}, "with_spin_orbit": {"sizes_of_spin_moments_μB": {"Pu": 4.3}}, "without_it_on_the_same_k_points": {"sizes_of_spin_moments_μB": {"Pu": 4.47}}, "list_of_orders": [{"order": "the ground state's order (spins opposed in none of the Pu–Pu pairs at 4.12 Å, none at 4.22 Å, all at 4.75 Å and all at 6.29 Å)", "energy_meV_per_magnetic_atom": -0.9}, {"order": "spins opposed in none of the Pu–Pu pairs at 4.12 Å, all at 4.22 Å, all at 4.75 Å and all at 6.29 Å", "energy_meV_per_magnetic_atom": -0.2}, {"order": "parallel spins", "energy_meV_per_magnetic_atom": 0}, {"order": "spins opposed in none of the Pu–Pu pairs at 4.12 Å, all at 4.22 Å, none at 4.75 Å and none at 6.29 Å", "energy_meV_per_magnetic_atom": 0.6}]}, "ground_state": {"method": "r²SCAN+U", "program": "dft", "energy_above_hull_meV_per_atom": 0}, "notes_on_the_results": {"notes": ["By their coarse meshes of k-points, the list's energies can be several meV off.", "Spins are parallel out to 4.22 Å, and opposed in all of the Pu–Pu pairs at 4.75 Å and in none at 5.90 Å. The spins form (001) layers 3.5 to 4.1 Å apart, two up and two down. The pairs that Se bridges at over 140° are Pu–Se–Pu at 6.29 Å (180°), all opposed.", "This is the lowest state found from eight collinear starts. The list's distances and energies, per Pu, are from rougher runs with fewer k-points, on the structure relaxed from parallel spins. With the full k-points, and relaxed only where that promised a gain, this state lies 0.9 meV per Pu below parallel spins. Relaxing this order promised next to no gain, so its structure is the one to which the parallel start relaxed. The list leaves out further states, from +1.7 up.", "The electrons with a U may settle in several states, and this is the lowest that a search found in this cell. A run that starts from free atoms' orbitals, with high parallel spins, ends instead in a metal. That lies 105 meV per atom above the lowest state that a search of the orbitals finds, with both on a starting guess that a learned potential had relaxed and DFT hadn't."]}}